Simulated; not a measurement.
{"material": "amorphous Si₀.₆Hf₀.₄O₁.₂₂N₀.₅₂ on 4H-SiC", "family": "amorphous insulators on GaN and silicon carbide", "design": {"channel": "4H-SiC", "host": "Si", "guest": "Hf", "share": 0.4, "nitrogen": 0.3}, "what": "one cell of amorphous Si₀.₆Hf₀.₄O₁.₂₂N₀.₅₂", "formula": "Hf17N22O51Si25", "method": "Quenched from the melt with the learned potential PET-MAD, which also gave the vibrations, and relaxed with its cell in r²SCAN (our DFT code). The gap with vibrations is from one snapshot, so its difference from the gap at rest is noisy. A gap is at Γ. It passes over one filled level for every 20 anions, and up to as many empty ones that are spread over fewer than ten atoms. The optical permittivity is from r²SCAN in VASP.", "check_against_measurements": {"summary": "Barriers for holes were compared with 18 photoemission values from three groups, mostly of simple oxides on GaN. A change of insulator within one group's values was 0.63 eV off, against 1.03 eV for predicting no change, but among the metal oxides alone it was hardly better than predicting no change. Barriers for electrons failed the same check (1.6 eV off, no better than no change), and oxynitrides, the interface's own dipole and the other properties are unchecked.", "properties": {"barrier for holes": {"bar": "missed, with an error in a change of 0.63 eV, where 0.5 was allowed and predicting no change gives 1.03", "least_change_taken_as_resolved": "0.65 eV"}}, "failed": {"barrier for electrons": "an error in a change of 1.63 eV, against a bar of 0.50 and 1.60 for predicting no change"}}, "known_limit": "Against 12 measured cases on GaN and SiC, ten of this method's conduction edges were within about 0.8 eV, as often high as low. MgO's was about 3 eV too low, and that of an oxide of Al and Ti 1.5 eV too high. So a change in the barrier for electrons between insulators was no better than predicting none.", "caveats": ["By our own rule, a cell is partly crystallised if its cations' strongest Bragg peak is over half a perfect crystal's. Glassy ones have 0.15 to 0.4 of it, and some lie between.", "The hybrid's gaps of these glasses can miss those of real films by about 2 eV either way. Silica's is 9.9 eV against a measured 8.9 (Afanas'ev and Stesmans, 2000), and MgO's barriers on GaN are 2.3 eV for holes and 0.1 for electrons, against a measured 1.2 and 2.8 (Supardan and colleagues, 2019)."], "quench_ps": 13.8, "partly_crystallised": false, "density_g_cm3": 4.922, "optical_permittivity_zz": 3.263, "gap_ev": {"r2scan": 3.989, "hse06": 4.916, "dielectric_dependent_pbe0": 6.159, "dielectric_dependent_pbe0_with_vibrations": 5.982}, "cations": {"Hf": {"anions_around": 5.353, "median_bond_angstrom": 2.069}, "Si": {"anions_around": 4.0, "median_bond_angstrom": 1.671}}, "largest_force_left_ev_angstrom": 0.037, "structure_from_learned_potential": {"lattice_angstrom": [[11.805, 0.0, 0.0], [0.0, 11.805, 0.0], [0.0, 0.0, 11.805]], "sites_fractional": [["O", 0.6436, 0.6028, 0.2631], ["O", 0.7597, 0.1057, 0.3189], ["O", 0.4889, 0.0021, 0.8684], ["N", 0.6201, 0.4327, 0.8744], ["Hf", 0.4889, 0.7185, 0.6287], ["O", 0.4402, 0.6841, 0.3094], ["O", 0.5931, 0.8821, 0.693], ["Hf", 0.1719, 0.612, 0.9935], ["Si", 0.8251, 0.0167, 0.2411], ["Hf", 0.2907, 0.7282, 0.2428], ["N", 0.5797, 0.3854, 0.6718], ["Hf", 0.7856, 0.6108, 0.1839], ["Si", 0.0545, 0.0475, 0.1454], ["O", 0.2283, 0.8704, 0.8926], ["Hf", 0.0638, 0.8596, 0.3327], ["O", 0.8216, 0.0327, 0.7184], ["Hf", 0.8348, 0.8084, 0.4413], ["Si", 0.7174, 0.3932, 0.9826], ["Si", 0.3004, 0.2897, 0.7989], ["Hf", 0.0748, 0.7412, 0.6099], ["O", 0.5841, 0.0076, 0.4567], ["N", 0.5978, 0.6299, 0.4894], ["O", 0.4551, 0.2256, 0.4657], ["O", 0.9942, 0.868, 0.7256], ["Si", 0.067, 0.5064, 0.7618], ["Si", 0.3075, 0.5444, 0.7546], ["O", 0.5541, 0.2292, 0.2477], ["N", 0.8957, 0.6545, 0.3203], ["O", 0.4331, 0.9459, 0.3116], ["N", 0.3062, 0.1668, 0.2491], ["O", 0.7638, 0.7447, 0.0938], ["Hf", 0.9493, 0.9896, 0.6086], ["O", 0.8211, 0.7014, 0.8266], ["Si", 0.7043, 0.612, 0.5774], ["Si", 0.0399, 0.3671, 0.4058], ["O", 0.0492, 0.7197, 0.9825], ["Si", 0.2827, 0.7781, 0.8029], ["Si", 0.2251, 0.9245, 0.0187], ["N", 0.9494, 0.3939, 0.5055], ["O", 0.6356, 0.9012, 0.9814], ["O", 0.1849, 0.3545, 0.1593], ["N", 0.0041, 0.8573, 0.4948], ["O", 0.2705, 0.8275, 0.1081], ["N", 0.9871, 0.3906, 0.7462], ["Hf", 0.6191, 0.1729, 0.3897], ["O", 0.4074, 0.0049, 0.6653], ["O", 0.9211, 0.0724, 0.1586], ["O", 0.5489, 0.0978, 0.066], ["N", 0.0015, 0.6299, 0.7268], ["N", 0.7905, 0.5079, 0.6695], ["O", 0.8583, 0.901, 0.9713], ["Si", 0.4738, 0.9265, 0.7567], ["Si", 0.5204, 0.8969, 0.4042], ["O", 0.8927, 0.9075, 0.2986], ["O", 0.7353, 0.9573, 0.1582], ["Si", 0.5012, 0.3624, 0.7987], ["N", 0.244, 0.5803, 0.1522], ["O", 0.2926, 0.0426, 0.0308], ["N", 0.6078, 0.1556, 0.626], ["O", 0.4294, 0.282, 0.0662], ["Hf", 0.3226, 0.2737, 0.3761], ["Hf", 0.811, 0.1778, 0.8136], ["O", 0.7668, 0.4926, 0.0635], ["Hf", 0.012, 0.3185, 0.908], ["O", 0.6232, 0.6163, 0.7032], ["O", 0.4576, 0.8252, 0.5029], ["N", 0.4386, 0.2314, 0.7984], ["O", 0.2361, 0.8456, 0.3633], ["N", 0.7986, 0.2792, 0.6683], ["N", 0.8068, 0.9588, 0.5117], ["O", 0.9823, 0.3582, 0.074], ["O", 0.0779, 0.6399, 0.4778], ["O", 0.622, 0.809, 0.3561], ["Si", 0.7497, 0.8736, 0.051], ["Si", 0.8942, 0.3823, 0.6331], ["Si", 0.6679, 0.284, 0.6071], ["Si", 0.5909, 0.0293, 0.955], ["N", 0.367, 0.4254, 0.8073], ["O", 0.2607, 0.1129, 0.4818], ["Hf", 0.2848, 0.203, 0.0779], ["Si", 0.6603, 0.4829, 0.7433], ["O", 0.2103, 0.2713, 0.9074], ["Hf", 0.6821, 0.0024, 0.6163], ["O", 0.158, 0.2948, 0.461], ["Hf", 0.9476, 0.8003, 0.8775], ["O", 0.6801, 0.3042, 0.4705], ["N", 0.1175, 0.0077, 0.2656], ["O", 0.2136, 0.7857, 0.6834], ["Hf", 0.4276, 0.1636, 0.6343], ["Si", 0.2128, 0.4712, 0.2379], ["O", 0.0987, 0.176, 0.1067], ["Si", 0.1717, 0.191, 0.5638], ["O", 0.0572, 0.1202, 0.5845], ["N", 0.4182, 0.7992, 0.7717], ["O", 0.9689, 0.1664, 0.8634], ["O", 0.3161, 0.43, 0.3192], ["O", 0.1078, 0.705, 0.2704], ["O", 0.0932, 0.4906, 0.9024], ["O", 0.091, 0.9585, 0.0446], ["Si", 0.0552, 0.2973, 0.1682], ["O", 0.0109, 0.2793, 0.2958], ["O", 0.3797, 0.5985, 0.6517], ["O", 0.1871, 0.5059, 0.6963], ["Si", 0.5483, 0.2287, 0.1107], ["Si", 0.5705, 0.6733, 0.3541], ["Hf", 0.2794, 0.0182, 0.3363], ["N", 0.0891, 0.4811, 0.3199], ["N", 0.2557, 0.2381, 0.6692], ["O", 0.6527, 0.3008, 0.0605], ["Si", 0.8598, 0.6398, 0.7102], ["O", 0.8231, 0.3288, 0.9158], ["N", 0.814, 0.7058, 0.5869], ["N", 0.2722, 0.644, 0.8575], ["O", 0.6857, 0.1069, 0.8955], ["Si", 0.0313, 0.6126, 0.3504]]}, "structure_after_r2scan": {"lattice_angstrom": [[11.877, 0.149, -0.047], [0.149, 12.041, -0.061], [-0.047, -0.061, 11.468]], "sites_fractional": [["O", 0.6472, 0.6057, 0.2601], ["O", 0.7629, 0.1059, 0.3264], ["O", 0.4846, 0.0094, 0.8674], ["N", 0.6117, 0.4426, 0.8803], ["Hf", 0.4905, 0.7184, 0.6307], ["O", 0.4418, 0.6835, 0.3072], ["O", 0.5966, 0.8827, 0.6982], ["Hf", 0.1751, 0.6151, 0.9945], ["Si", 0.8253, 0.0184, 0.2423], ["Hf", 0.29, 0.722, 0.2426], ["N", 0.5844, 0.3896, 0.6716], ["Hf", 0.7862, 0.6153, 0.179], ["Si", 0.0511, 0.0478, 0.1439], ["O", 0.2207, 0.8713, 0.885], ["Hf", 0.0627, 0.8543, 0.327], ["O", 0.8279, 0.0402, 0.7181], ["Hf", 0.8356, 0.8053, 0.4391], ["Si", 0.7079, 0.3955, 0.9879], ["Si", 0.3068, 0.2944, 0.796], ["Hf", 0.074, 0.7373, 0.6116], ["O", 0.5836, 0.005, 0.4587], ["N", 0.6001, 0.6318, 0.4897], ["O", 0.4534, 0.2236, 0.4695], ["O", 0.9936, 0.8658, 0.7279], ["Si", 0.0703, 0.5086, 0.7611], ["Si", 0.3071, 0.5486, 0.7507], ["O", 0.5479, 0.2273, 0.2543], ["N", 0.8994, 0.6584, 0.315], ["O", 0.4309, 0.9415, 0.3091], ["N", 0.3036, 0.1596, 0.2519], ["O", 0.7577, 0.7503, 0.0939], ["Hf", 0.9517, 0.9867, 0.6095], ["O", 0.8203, 0.7062, 0.8321], ["Si", 0.7064, 0.6132, 0.5799], ["Si", 0.0374, 0.3676, 0.4049], ["O", 0.0466, 0.7173, 0.9905], ["Si", 0.283, 0.7792, 0.7989], ["Si", 0.2186, 0.9196, 0.0171], ["N", 0.9437, 0.4004, 0.5023], ["O", 0.6344, 0.9081, 0.9767], ["O", 0.1854, 0.347, 0.1579], ["N", 0.004, 0.8521, 0.4934], ["O", 0.2594, 0.8149, 0.1015], ["N", 0.9935, 0.3937, 0.7456], ["Hf", 0.6201, 0.1706, 0.3963], ["O", 0.4144, 0.0058, 0.6585], ["O", 0.9182, 0.0743, 0.1575], ["O", 0.5523, 0.1048, 0.0655], ["N", 0.0009, 0.6308, 0.7343], ["N", 0.7914, 0.5097, 0.677], ["O", 0.8567, 0.902, 0.9752], ["Si", 0.4747, 0.9271, 0.7565], ["Si", 0.5213, 0.8971, 0.404], ["O", 0.8937, 0.908, 0.296], ["O", 0.7319, 0.9622, 0.1606], ["Si", 0.5018, 0.3699, 0.7982], ["N", 0.2478, 0.572, 0.1531], ["O", 0.2884, 0.0315, 0.0361], ["N", 0.6153, 0.16, 0.6192], ["O", 0.4206, 0.2779, 0.0687], ["Hf", 0.3189, 0.2681, 0.3811], ["Hf", 0.8125, 0.1856, 0.8179], ["O", 0.7652, 0.4936, 0.064], ["Hf", 0.0367, 0.3136, 0.9013], ["O", 0.6235, 0.6181, 0.7075], ["O", 0.4611, 0.8244, 0.5032], ["N", 0.4454, 0.2399, 0.7995], ["O", 0.2343, 0.8425, 0.3605], ["N", 0.8024, 0.2841, 0.6688], ["N", 0.8055, 0.9503, 0.5166], ["O", 0.9867, 0.3559, 0.0637], ["O", 0.0755, 0.6325, 0.4815], ["O", 0.6223, 0.808, 0.354], ["Si", 0.7457, 0.8773, 0.0515], ["Si", 0.8939, 0.3856, 0.6347], ["Si", 0.6717, 0.2881, 0.6056], ["Si", 0.5911, 0.0355, 0.9511], ["N", 0.365, 0.4288, 0.8027], ["O", 0.2597, 0.1101, 0.482], ["Hf", 0.2843, 0.1922, 0.0804], ["Si", 0.66, 0.4863, 0.7477], ["O", 0.2143, 0.2715, 0.9033], ["Hf", 0.6852, 0.0028, 0.6243], ["O", 0.1518, 0.2904, 0.4627], ["Hf", 0.9475, 0.8003, 0.8827], ["O", 0.6801, 0.3064, 0.4655], ["N", 0.1155, 0.0029, 0.2651], ["O", 0.2165, 0.783, 0.6737], ["Hf", 0.4336, 0.162, 0.6356], ["Si", 0.2138, 0.4643, 0.237], ["O", 0.0976, 0.1724, 0.1045], ["Si", 0.1704, 0.187, 0.5657], ["O", 0.0599, 0.1156, 0.5883], ["N", 0.4177, 0.8045, 0.7732], ["O", 0.9729, 0.1734, 0.8615], ["O", 0.3141, 0.4204, 0.3227], ["O", 0.1118, 0.698, 0.2726], ["O", 0.106, 0.4916, 0.9026], ["O", 0.0853, 0.9584, 0.0392], ["Si", 0.0558, 0.2955, 0.164], ["O", 0.0078, 0.281, 0.2928], ["O", 0.3831, 0.6017, 0.6498], ["O", 0.1871, 0.5137, 0.689], ["Si", 0.543, 0.2324, 0.1141], ["Si", 0.5722, 0.6759, 0.3518], ["Hf", 0.2766, 0.0129, 0.336], ["N", 0.0885, 0.4775, 0.3178], ["N", 0.2605, 0.2369, 0.6672], ["O", 0.641, 0.3109, 0.0695], ["Si", 0.8602, 0.6396, 0.7157], ["O", 0.8061, 0.3255, 0.9191], ["N", 0.8154, 0.7015, 0.5868], ["N", 0.2739, 0.6487, 0.8558], ["O", 0.6835, 0.1067, 0.8856], ["Si", 0.0324, 0.6089, 0.3486]]}, "run_times": ["r²SCAN and HSE06 on the channel's crystal in our DFT code (8 atoms): 8 s on 16 vCPUs (Intel Xeon).", "melt, quench and vibrations of the glass with PET-MAD, 6 runs (115 atoms): 2,382 to 3,202 s each on 4 vCPUs (AMD EPYC).", "r²SCAN relaxation of the glass in our DFT code, 6 runs (115 atoms): 391 to 958 s each on 16 vCPUs (Intel Xeon).", "levels of the glass in our DFT code, once with HSE06 and twice with dielectric-dependent PBE0, 6 runs (115 atoms): 568 to 1,178 s each on 16 vCPUs (Intel Xeon).", "melt and quench of the insulator on the channel with PET-MAD, 10 runs (288 atoms): 1,034 to 2,048 s each on 16 vCPUs (AMD EPYC, Intel Xeon).", "r²SCAN relaxation of the stack in our DFT code, 10 runs (384 atoms): 244 to 732 s each on 16 vCPUs (Intel Xeon)."]}